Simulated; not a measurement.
{"formula": "SrNi2Ti2O7", "space_group": "Fmm2", "property": "a calculation that gave no result", "of": {"calculation": "magnetocrystalline anisotropy", "settings": {"functional": "r2SCAN", "self-consistent": false}}, "method": {"name": "magnetocrystalline anisotropy, for the crystal as relaxed in r²SCAN+U (U = 2.4 eV on Ni and 1.4 eV on Ti)", "program": "dft"}, "notes": ["The remaining notes are on the crystal's structure and ground state.", "In our tests on oxides of divalent Mn or Ni, the gap in r²SCAN with a U was mostly too narrow, by up to 1.8 eV.", "r²SCAN+U can choose the wrong magnetic order, or give one to a crystal that really has none."], "structure": {"cell": {"a": 5.697, "b": 16.204, "c": 5.732}, "sites": [["Sr", "4a", 0, 0, 0], ["Ni", "8b", 0.25, 0.25, 0.2183], ["Ti", "8c", 0, 0.1161, 0.5056], ["O", "4a", 0, 0, 0.4599], ["O", "8c", 0, 0.237, 0.466], ["O", "16e", 0.2455, 0.1174, 0.7187]], "relaxed_in": "r²SCAN+U (U = 2.4 eV on Ni and 1.4 eV on Ti)", "starting_structure": "a calculated one from the Alexandria database"}, "ground_state": {"method": "r²SCAN+U", "program": "dft", "energy_above_hull_meV_per_atom": 45, "magnetic_order": "antiferromagnetic"}, "notes_on_the_results": {"notes": ["The anisotropy is not settled, since the spins' response to spin–orbit coupling comes out unstable. An unstable response may be the method's fault, or the calculated collinear order may be no minimum.", "The remaining notes are on the crystal's structure and ground state.", "The crystal's relaxation began in space group Imm2 with 12 atoms in the primitive cell, and didn't keep that symmetry."]}, "run_times": {"this_calculation": ["r²SCAN single point with force-theorem magnetic anisotropy, stopped by an error, 3 runs (24 atoms, 32 k-points, spin-polarised): 67 s to 1.7 min each on 16 vCPUs, summing to 4.2 min."]}}